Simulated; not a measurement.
{"formula": "SrGa2Ge2O8", "space_group": "P2_1/c", "property": "point defect", "of": {"defect": "Mg on Ga's site", "site": ["Ga", "4e", 0.4329, 0.0762, 0.7348]}, "method": {"name": "HSE06 supercell at one k-point, with the atoms held where r²SCAN left them after a search in PBEsol, and corrected for its size", "program": "VASP 6.6.1, with our DFT code for the band gap and the permittivities, and pydefect 0.10.1 for the correction", "known_error": "Only two deep acceptors' levels were checked, which were 0.06 and 0.13 eV deeper than measured; it binds localised holes less deeply than our study in r²SCAN, by up to 2 eV in the widest gaps."}, "notes": ["Charges from +1 to −1 were calculated, in a supercell of 104 atoms whose images lie 12.5 Å apart. There, at one mean-value k-point, away from Γ, VASP relaxed eleven defect structures with PBEsol, and then, with r²SCAN, the best at each charge that the defect held. A relaxation stops, often at its first step in the second functional, once it is predicted to gain under 4 meV more in the first or 8 meV in the second, and that gain is counted. One that runs out of steps may have up to 50 meV left. The size correction (after Kumagai and Oba) uses a static permittivity of 7.0 to 7.6 by axis. Of two sites it is on the one that is lowest at a charge of −1, by 0.05 eV in PBEsol. Its other charges were started only there, and on another site its levels may differ.", "Each charge's spin was chosen at a k-point that splits degenerate levels, and in PBEsol unless another came close there, so a higher one may be the true one. Only the nearest neighbours are listed, so longer bonds may be left out.", "The remaining notes are on the crystal's structure and ground state.", "The gap in r²SCAN is typically 20 to 30% too narrow, by our tests."], "caution": "Some of these results are doubtful; see the notes after them.", "values": {"host_band_gap_eV": 5.15, "stable_charges": null, "transition_levels": [{"charges": "+1/0", "above_valence_band_eV": null, "below_conduction_band_eV": null}, {"charges": "0/-1", "above_valence_band_eV": 1.22, "below_conduction_band_eV": 3.93}]}, "structure": {"cell": {"a": 8.592, "b": 9.694, "c": 9.214, "beta": 90.51}, "sites": [["Sr", "4e", 0.2499, 0.0869, 0.1152], ["Ga", "4e", 0.069, 0.6934, 0.0532], ["Ga", "4e", 0.4329, 0.0762, 0.7348], ["Ge", "4e", 0.0618, 0.0799, 0.7428], ["Ge", "4e", 0.4411, 0.6986, 0.0575], ["O", "4e", 0.0166, 0.0789, 0.3089], ["O", "4e", 0.0666, 0.6271, 0.6183], ["O", "4e", 0.0697, 0.1976, 0.6001], ["O", "4e", 0.2448, 0.075, 0.8292], ["O", "4e", 0.2614, 0.6348, 0.0022], ["O", "4e", 0.4243, 0.1981, 0.5843], ["O", "4e", 0.433, 0.6296, 0.6174], ["O", "4e", 0.4809, 0.0917, 0.3055]], "relaxed_in": "r²SCAN", "starting_structure": "a measured one from the Crystallography Open Database"}, "ground_state": {"method": "r²SCAN", "program": "our DFT code", "energy_above_hull_meV_per_atom": 0, "magnetic_order": "none"}, "notes_on_the_results": {"notes": ["VASP then ran HSE06 on three of the defect's structures and on the perfect cell, with the atoms held. Those are the states that were stable in r²SCAN or might become so, and the hybrid hasn't tested any other charge. The valence-band top is the perfect cell's highest level, moved by r²SCAN's step from its k-point to the true top, and the gap of 5.1 eV is HSE06's by our DFT code.", "The study in r²SCAN has these doubts. At a charge of +1 the second hole comes out 1.82 eV less deep than the first, but from plain r²SCAN, which tends to spread such carriers. So that charge may well lie lower, and its energy and levels aren't settled. By this method a hole also traps itself in the perfect crystal, by 0.90 eV, so no more than the rest of its depth binds it to the defect. The hybrid ran only on its structures, so a level beside a charge of +1 isn't settled here either.", "As the Fermi level rises through the gap, the defect's charge seems to go from +1 to 0, then −1. (+1/0) isn't settled, and came out 0.59 eV above the valence-band top and 4.56 eV below the conduction-band bottom. (0/−1) lies 1.22 eV above the valence-band top and 3.93 eV below the conduction-band bottom.", "Counting from the valence-band top, the study from r²SCAN's energies, in the same gap, has (+1/0) unsettled at 0.19 eV; (0/−1) at 2.02 eV. That study's energy at a charge of 0 isn't plain r²SCAN's, whose self-interaction tends to spread a carrier. The trapped hole's energy is taken from its orbital, as calculated in the same structure without that carrier. Not all of that study's levels are settled.", "At a charge of −1, it has 4 O at 1.92 Å, where Ga had 4 O at 1.82 to 1.85 Å. At a charge of 0, with one unpaired electron and 80% of the atoms' spin on one O, it has 4 O at 1.89 to 2.01 Å, where Ga had 4 O at 1.82 to 1.85 Å. At a charge of +1, with two unpaired electrons and 66% of the atoms' spin on two O, it has 4 O at 1.89 to 2.00 Å, where Ga had 4 O at 1.82 to 1.85 Å.", "At a charge of +1, HSE06 leaves a force of 1.0 eV/Å, net of any in the perfect cell, on an atom, so that state might gain up to some tenths of an eV by relaxing. With self-interaction taken out, the study in r²SCAN traps a hole 2.02 eV from the valence-band top, at a charge of 0. Methods can differ by half an eV or more on such a carrier, even on one structure.", "HSE06 often makes so wide a gap too narrow, by a few tenths of an eV or, in the widest, by over 2 eV, so levels may lie further from one edge or both than is given, and one just inside the true gap may be missed."]}, "run_times": {"this_property": ["Our DFT code, r²SCAN single point (52 atoms, 16 k-points): 18 s on 16 vCPUs (AMD EPYC).", "Our DFT code, HSE06 single point (52 atoms, 8 k-points): 2.4 min on 32 vCPUs (AMD EPYC).", "Our DFT code, r²SCAN single point with band energies (52 atoms, 36 k-points, bands at 4 k-points): 25 s on 16 vCPUs (AMD EPYC).", "Our DFT code, r²SCAN DFPT Γ-point phonons, permittivity and Born charges with their ground state (52 atoms, 16 k-points, further k-points of its own for the field's response): 5.2 min on 16 vCPUs (AMD EPYC).", "pydefect, finite-size charge corrections, 20 runs: 2 to 3 s each on 4 vCPUs (AMD EPYC), summing to 45 s.", "Its runs, timed or not, include those on the perfect crystal, and the semilocal search for the defect's structures."]}}